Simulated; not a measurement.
{"formula": "Cu6Zn3Ga", "space_group": "P2_1/m", "property": "relaxed structure and formation energy", "method": {"name": "r²SCAN", "program": "dft", "known_error": "On alloys and other crystals with few anions or none in our tests, it missed measured formation enthalpies by 0.05 eV per atom and volumes by 1.5% on average."}, "notes": ["A learned potential took the relaxation's first steps, and DFT finished it. No distortion of lower symmetry was looked for, except any that an order of spins or orbitals brings, so the crystal may be unstable against one.", "The hull is built from a list of measured and predicted phases of these elements, in the same method. Most of those were relaxed by a learned potential and then loosely by DFT, which in a few left the potential's cell as it was.", "In our tests the cohesive energies of 22 transition metals missed by 0.4 eV per atom on average, and a compound carries its elements' errors in proportion.", "The states at the Fermi level are averaged over about 0.1 eV.", "A label such as Cu1 counts that element's sites, in the structure's order.", "The formation energy is relative to fcc Cu, hcp Zn and α-Ga.", "Our list of phases has no other structure of this formula, so none was compared."], "structure": {"cell": {"a": 7.935, "b": 3.768, "c": 8.278, "beta": 93.5}, "sites": [["Cu", "2e", 0.0522, 0.25, 0.4008], ["Cu", "2e", 0.2513, 0.25, 0], ["Cu", "2e", 0.3494, 0.25, 0.3019], ["Cu", "2e", 0.4489, 0.25, 0.5979], ["Cu", "2e", 0.6498, 0.25, 0.1982], ["Cu", "2e", 0.8501, 0.25, 0.7994], ["Zn", "2e", 0.149, 0.25, 0.699], ["Zn", "2e", 0.7469, 0.25, 0.5027], ["Zn", "2e", 0.953, 0.25, 0.1017], ["Ga", "2e", 0.5542, 0.25, 0.8894]], "relaxed_in": "r²SCAN", "before_relaxation": {"source": "a calculated one from the Alexandria database", "space_group": "P2_1/m", "cell": {"a": 8.123, "b": 3.856, "c": 8.251, "beta": 91.34}, "sites": [["Cu", "2e", 0.0511, 0.25, 0.4005], ["Cu", "2e", 0.2525, 0.25, 0.0012], ["Cu", "2e", 0.3484, 0.25, 0.3029], ["Cu", "2e", 0.4492, 0.25, 0.5972], ["Cu", "2e", 0.6486, 0.25, 0.1983], ["Cu", "2e", 0.851, 0.25, 0.7993], ["Zn", "2e", 0.1497, 0.25, 0.6987], ["Zn", "2e", 0.7477, 0.25, 0.5028], ["Zn", "2e", 0.9523, 0.25, 0.1019], ["Ga", "2e", 0.5547, 0.25, 0.8873]]}}, "values": {"formation_energy_eV_per_atom": -0.092, "energy_above_hull_meV_per_atom": 17, "cohesive_energy_eV_per_atom": 3.15, "band_gap_eV": 0.0, "states_at_fermi_level_per_eV_per_atom": 0.26, "unenhanced_sommerfeld_coefficient_mJ_per_K2_per_mol_of_atoms": 0.61, "density_g_per_cm3": 8.7, "volume_Å3_per_atom": 12.35, "magnetic_order": "none", "dimensions_of_bonding": 3, "is_polar": false, "nearest_neighbours_Å": {"Cu–Ga": 2.5, "Cu–Cu": 2.53, "Cu–Zn": 2.54}, "neighbours": {"Cu1": "7 Zn at 2.54 to 2.61 Å and 5 Cu (1 at 2.54 and 4 at 2.66 Å) [cuboctahedron]", "Cu2 and Cu5": "4 Zn at 2.56 to 2.59 Å, 3 Ga at 2.56 to 2.62 Å and 5 Cu at 2.57 to 2.68 Å [cuboctahedron]", "Cu3": "8 Cu at 2.53 to 2.58 Å, 2 Ga at 2.61 Å and 2 Zn at 2.63 Å [cuboctahedron]", "Cu4": "1 Ga at 2.50 Å, 7 Cu at 2.53 to 2.68 Å and 4 Zn (1 at 2.54, 2 at 2.55 and 1 at 2.57 Å) [cuboctahedron]", "Cu6": "1 Ga at 2.51 Å, 5 Zn at 2.54 to 2.58 Å and 6 Cu (2 at 2.57, 2 at 2.66 and 2 at 2.67 Å) [cuboctahedron]", "Zn1 and Zn3": "8 Cu at 2.54 to 2.59 Å and 4 Zn at 2.66 to 2.68 Å [cuboctahedron]", "Zn2": "10 Cu at 2.54 to 2.63 Å and 2 Zn at 2.68 Å [cuboctahedron]", "Ga": "10 Cu at 2.50 to 2.62 Å and 2 Ga at 2.80 Å [cuboctahedron]"}, "shortest_distances_of_other_pairs_Å": {"Zn–Ga": 3.49}, "lowest_mixture_of_other_formulas": [{"formula": "Cu6ZnGa", "space_group": "P-6m2", "share_of_atoms": 0.48, "formation_energy_eV_per_atom": -0.092, "structure_is_from": "OQMD"}, {"formula": "Cu5Zn8", "space_group": "I-43m", "share_of_atoms": 0.39, "formation_energy_eV_per_atom": -0.126, "structure_is_from": "the Materials Project"}, {"formula": "Cu9Ga4", "space_group": "P-43m", "share_of_atoms": 0.13, "formation_energy_eV_per_atom": -0.118, "structure_is_from": "the Materials Project"}], "energy_above_that_mixture_meV_per_atom": 17}, "notes_on_the_results": {"notes": ["The relaxed crystal is itself among the listed phases, one from Alexandria.", "No lower state came from starting with parallel spins."]}, "run_times": {"relaxation_and_ground_state": ["The learned potential PET-MAD, first guess at the structure, which DFT may not use (20 atoms): 14 s on 4 vCPUs (AMD EPYC).", "r²SCAN single point (20 atoms, 48 k-points, spin-polarised): 70 s on 4 vCPUs (AMD EPYC).", "r²SCAN single point, 4 runs (20 atoms): from 14 s (140 k-points, light settings) to 52 s (140 k-points, spin-polarised, light settings) on 16 vCPUs (AMD EPYC), summing to 2.3 min.", "r²SCAN relaxation (20 atoms, 160 k-points, 8 steps): 2.0 min on 16 vCPUs (AMD EPYC).", "r²SCAN single point with band energies (20 atoms, 192 k-points, bands at 265 k-points): 46 s on 16 vCPUs (AMD EPYC).", "Together these used 86 vCPU-minutes."]}}